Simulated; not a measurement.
{"formula": "Rb2TlBr5", "space_group": "I4mm", "property": "refractive index and optical absorption", "method": {"name": "r²SCAN+rVV10 by independent particles, moved to HSE06's gap, without excitons, local fields, phonons or spin–orbit coupling", "program": "dft", "known_error": "In our tests on 54 crystals with direct gaps over 1.2 eV, it missed the refractive index measured below the gap by 3% on average, while Abbe numbers were about a quarter too high, and absorption near the edge was often only half the measured."}, "notes": ["If p, d or f levels of Tl form a band edge, spin–orbit coupling mixes them, which can shrink the spread between polarisations.", "The onsets share the error of HSE06's gap. In our tests on 150 semiconductors to which it gave 1 to 4 eV, HSE06 missed the measured gap by 0.3 eV on average, and was up to about 1 eV too narrow in ionic ones.", "Coordinates of k are in the reciprocal axes of the conventional cell.", "The remaining notes are on the crystal's structure and ground state.", "The gap of a halide in r²SCAN+rVV10 is typically 25 to 35% too narrow, by our tests."], "caution": "Some of these results are doubtful; see the notes after them.", "values": {"refractive_index_at_long_wavelengths": 1.9, "electronic_permittivity": 3.59, "refractive_index_at_589_nm": 2.07, "refractive_index_at_589_nm_by_polarisation": {"across c": 2.15, "along c": 1.91}, "birefringence_at_long_wavelengths": 0.145, "birefringence_at_589_nm": 0.248, "abbe_number": null, "onset_of_direct_absorption_at_1_per_μm_eV": 2.38, "onset_above_band_gap_eV": 0.26, "onset_of_direct_absorption_at_10_per_μm_eV": 2.88, "direct_absorption_at_589_nm_per_μm": 0, "efficiency_of_an_ideal_solar_cell_0.5_μm_thick_by_direct_absorption_percent": 12.9}, "structure": {"cell": {"a": 8.034, "c": 9.5}, "sites": [["Rb", "4b", 0, 0.5, 0], ["Tl", "2a", 0, 0, 0.2061], ["Br", "2a", 0, 0, 0.933], ["Br", "8c", 0.234, 0.234, 0.2582]], "relaxed_in": "r²SCAN+rVV10", "starting_structure": "a calculated one from the Alexandria database"}, "ground_state": {"method": "r²SCAN+rVV10", "program": "dft", "energy_above_hull_meV_per_atom": 46, "magnetic_order": "none"}, "notes_on_the_results": {"notes": ["Every transition is moved up by 0.64 eV, which makes the least direct gap 2.38 eV, as in HSE06. The band gap in HSE06 is 2.11 eV, and without phonons nothing is absorbed between the two.", "The transition across r²SCAN+rVV10's least direct gap, at a point near k = (0.08, 0, 0), is allowed: its Kane energy 2|p|²/m is 1.05 eV, as a mean over polarisations (1.6 across c and 0.00 along c). Another strong transition lies only 0.09 eV higher, and isn't counted.", "Some polarisation reaches 1 per μm at 2.38 eV, and at 2.65 eV all of them do, a spread of 0.27 eV. By axis, it is first reached at 2.38 eV across c and 2.65 eV along c.", "Up to 9 eV, the mean ε₂, smoothed by 0.1 eV, has peaks of 2.8 at 3.2 eV, 0.79 at 4.7 eV, 2.9 at 5.5 eV and 4.3 at 8.0 eV.", "The mean index rises by 0.2043 from 656 to 486 nm, for an Abbe number of 5.3, which doesn't count, since the crystal absorbs at or near those wavelengths.", "Sunlight (AM1.5G) offers 12.2 mA/cm² above the band gap of 2.11 eV, of which a film 500 nm thick on a mirror, with no reflection at its front, absorbs 7.8 by direct transitions. With only the radiative loss of a perfect absorber with that gap, a film's efficiency would be 12.9%.", "Spin–orbit coupling, which is left out, narrows the least direct gap by 0.13 eV, and may move the onsets by as much.", "The remaining notes are on the crystal's structure and ground state.", "Another structure of this formula, one built by analogy with a form of Cs₂TlBr₅, in space group Pnma, lies 40 meV per atom below the crystal."]}, "run_times": {"this_property": ["HSE06 single point with band energies (8 atoms, 3×3×3 k-mesh, bands at 6 k-points): 16 s on 16 vCPUs (Intel Xeon).", "r²SCAN+rVV10 single point with independent-particle optics (8 atoms, 75 k-points, 85 bands, k·p interpolation between the k-points): 49 s on 4 vCPUs (Intel Xeon).", "r²SCAN+rVV10 single point with independent-particle optics (8 atoms, 75 k-points, 1 k-point for the optics, 18 empty bands): 39 s on 4 vCPUs (Intel Xeon).", "Together these used 10 vCPU-minutes."]}}